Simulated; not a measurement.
{"material": "amorphous Si₆₉Mg₃₁ oxynitride with 25% N", "nominal_atomic_percent": {"Mg": 12.39, "N": 15.01, "O": 45.03, "Si": 27.58}, "how_its_cells_were_made": "The learned potential PET-MAD-S 1.6 cooled 6 melts of about 100 atoms (starting temperature 3700 to 4400 K) at 82 to 96 K/ps, with its pressure corrected to DFT's, to 45% of their starting temperature, and then to 300 K in a few ps. VASP, in r²SCAN+rVV10 without spin, then relaxed each glass's atoms and volume at 0 K. Springs kept the hot anions from pairing. So fast a quench leaves more disorder than a real glass has, and the composition may really crystallise or unmix.", "cell": "Number 1 of 6. One cell's values scatter about the glass's.", "atoms_in_the_cell": {"Mg": 13, "N": 16, "O": 47, "Si": 29}, "structure": {"method": "A learned potential's quench, last relaxed in r²SCAN+rVV10 by our DFT code.", "cubic_cell_side_angstrom": 10.908, "positions_angstrom": {"Mg": [[10.11, 3.58, 3.84], [10.31, 10.38, 3.06], [4.84, 10.85, 5.66], [9.06, 4.91, 9.71], [1.96, 7.39, 8.06], [8.71, 1.52, 1.54], [6.15, 3.66, 8.32], [8.32, 5.4, 6.37], [0.03, 10.17, 7.88], [1.19, 1.6, 2.56], [0.44, 4.27, 7.34], [3.27, 2.47, 10.61], [2.26, 4.95, 2.47]], "N": [[3.53, 4.46, 0.8], [6.38, 4.73, 1.38], [7.45, 0.54, 0.15], [0.63, 3.65, 2.33], [10.82, 5.1, 10.85], [3.81, 5.8, 3.8], [1.53, 9.87, 10.74], [4.15, 10.15, 3.98], [2.4, 3.91, 7.21], [9.59, 2.72, 0.15], [3.59, 8.75, 10.09], [5.14, 2.25, 0.56], [2.12, 6.9, 0.55], [0.45, 6.36, 7.12], [6.52, 5.2, 4.14], [5.11, 6.59, 10.67]], "O": [[1.45, 5.82, 4.66], [9.81, 8.67, 7.73], [8.08, 1.27, 5.79], [8.33, 6.27, 2.56], [5.04, 10.33, 7.47], [10.61, 7.74, 4.96], [4.75, 3.39, 2.97], [10.55, 0.4, 1.37], [1.9, 9.4, 8.06], [3.28, 6.94, 6.43], [8.5, 0.49, 3.16], [4.42, 3.61, 5.39], [0.29, 7.3, 9.45], [8.94, 6.12, 8.13], [9.92, 5.11, 5.2], [0.51, 0.34, 6.44], [2.37, 8.19, 4.32], [7.02, 4.66, 9.69], [7.77, 3.59, 7.0], [3.12, 8.94, 1.95], [8.02, 6.55, 0.16], [10.4, 7.47, 1.07], [10.73, 1.57, 4.03], [1.97, 2.25, 5.21], [1.44, 10.5, 3.27], [10.28, 2.7, 6.23], [6.53, 10.45, 4.57], [9.22, 8.53, 2.96], [10.33, 3.52, 8.72], [8.86, 1.55, 8.33], [2.92, 5.78, 9.21], [1.79, 1.57, 0.59], [6.08, 8.05, 3.49], [5.87, 1.5, 8.94], [6.22, 9.17, 10.21], [5.15, 7.74, 8.23], [4.89, 5.21, 7.56], [8.22, 8.91, 0.88], [4.22, 3.4, 9.11], [5.98, 9.98, 1.84], [3.36, 0.55, 9.24], [0.04, 0.82, 9.58], [8.44, 3.56, 2.83], [9.05, 9.82, 5.12], [4.05, 1.62, 6.82], [8.07, 7.24, 5.1], [5.81, 7.03, 5.88]], "Si": [[3.5, 4.54, 8.27], [2.52, 8.61, 0.53], [4.99, 3.71, 1.38], [6.57, 6.89, 4.48], [0.44, 6.65, 0.05], [9.92, 2.16, 9.48], [3.16, 2.88, 6.14], [8.81, 7.51, 1.5], [2.71, 9.52, 3.43], [5.62, 9.64, 3.37], [6.2, 1.44, 10.57], [0.46, 1.57, 5.5], [4.86, 4.54, 4.12], [0.72, 0.41, 0.17], [9.19, 8.3, 4.55], [4.8, 6.76, 7.05], [10.71, 3.78, 0.89], [2.62, 9.95, 9.37], [0.12, 6.27, 5.48], [4.59, 0.76, 8.14], [7.49, 4.85, 2.69], [8.75, 2.29, 6.87], [6.63, 5.69, 10.9], [5.11, 8.08, 9.82], [10.18, 7.18, 8.09], [2.83, 6.72, 4.77], [8.06, 0.13, 4.63], [3.48, 5.9, 10.84], [7.0, 9.87, 0.56]]}}, "density": {"method": "The volume that VASP's r²SCAN+rVV10 gave after the learned potential's quench.", "known_error": "It was 4% from the measured density (root mean square) in 45 oxide glasses and dense films.", "g_per_cm3": 2.7}, "thermal_conductivity": {"method": "Calculated by the harmonic theory of Allen and Feldman, in r²SCAN+rVV10 without spin, by our plane-wave PAW DFT code. That relaxed the cell's atoms again at its volume, to 0.003 eV/Å, and found its force constants by perturbation theory, at 500 eV and Γ. They were interpolated to 4×4×4 wavevectors, with the long-ranged forces of the Born charges. A mode's diffusivity sums its couplings to the others by the heat flux, and we gave that sum's delta function a Gaussian's standard deviation of 1.4 meV, which is four spacings of the lower half of the modes. The modes have Bose–Einstein statistics, and the structure is frozen at every temperature. Anharmonicity, the long free paths of sound waves, any electrons' heat and a film's interfaces are left out.", "known_error": "It usually reads low, and it failed its check on films. For about 55 bulk oxide glasses at room temperature, it gave a median 0.8 of the measured value, and 0.65 to 1.1 for eight in ten. About a quarter of those were measured as diffusivities, which we multiplied by our own heat capacities. For 19 oxide and nitride films the median was 0.8 too, but that range was 0.5 to 1.6, and it predicted the changes between one laboratory's films no better than assuming none. In–Zn and In–Ga–Zn oxides read 0.45 to 0.75, and no oxide of Hf or Zr could be checked. Other temperatures are nearly unchecked, and the cold values can be much lower still, as Si₃N₄'s was at 100 K.", "at_300_k_w_per_m_k": 1.06, "along_x_y_and_z_at_300_k_w_per_m_k": [0.968, 1.04, 1.18], "by_temperature_w_per_m_k": {"100 K": 0.478, "150 K": 0.706, "200 K": 0.867, "250 K": 0.98, "300 K": 1.06, "400 K": 1.17, "500 K": 1.24, "600 K": 1.28}}, "dielectric_response": {"method": "Perturbation theory in r²SCAN+rVV10 by our DFT code, on a shifted 2×2×2 mesh, with the ions' part from the harmonic modes at Γ. One soft mode can dominate that part in a cell.", "known_error": "These weren't themselves checked against measurements. In 356 oxide cells both constants were a median 2% above those of a method in VASP, whose static constant erred by about 25% against measured oxides. That one was 1.6 to 1.8 times too high for five of nine films with much La or Zr, and only 0.4 to 0.6 of the four highest measured constants, those of Nb₂O₅, SrTa₂O₆, LaLuO₃ and a bismuth borate.", "electronic_dielectric_constant": 2.8, "static_dielectric_constant": 7.15, "mean_born_charges_e": {"Mg": 2.05, "N": -2.07, "O": -1.79, "Si": 3.12}}, "run_times": ["r²SCAN+rVV10 relaxation, perturbation theory with a field and Allen–Feldman sums in our DFT code (105 atoms): 369 s on 16 vCPUs (AMD EPYC)."]}